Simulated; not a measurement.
{"formula": "NbWPd6", "space_group": "Pmm2", "property": "Bader charges", "method": {"name": "r²SCAN, with Bader's analysis of the density", "program": "our DFT code", "known_error": "In our tests on over 100 crystals, our DFT code's and VASP's mean charges of an element differed by 0.01 e in the median, and by about 0.3 e at most, in perchlorates, where our DFT code's match a calculation with all the electrons."}, "notes": ["A Bader charge is not an oxidation state: in a salt it's usually smaller, and in an alloy it also counts how the atoms share the space.", "Our own script averages the atoms' charges, and gives any maximum of the density on a bond between two like atoms of a non-metal or metalloid to those atoms.", "Electrons between the atoms, as in an electride, count as an atom's unless the density has a maximum there.", "The values leave out spin–orbit coupling."], "values": {"mean_charges_e": {"Nb": 1.52, "W": 1.1, "Pd": -0.44}, "mean_basin_volumes_Å3": {"Nb": 12.7, "W": 14.2, "Pd": 15.6}}, "structure": {"cell": {"a": 4.563, "b": 5.448, "c": 4.839}, "sites": [["Nb", "1a", 0, 0, 0], ["W", "1d", 0.5, 0.5, 0.3129], ["Pd", "1b", 0, 0.5, 0.0077], ["Pd", "1c", 0.5, 0, 0.3152], ["Pd", "2g", 0, 0.2531, 0.4947], ["Pd", "2h", 0.5, 0.2529, 0.8192]], "relaxed_in": "r²SCAN", "starting_structure": "a calculated one from the Open Quantum Materials Database"}, "ground_state": {"method": "r²SCAN", "program": "our DFT code", "energy_above_hull_meV_per_atom": 61, "magnetic_order": "none"}, "run_times": {"this_property": ["Our DFT code, r²SCAN single point with Bader charges (8 atoms, 700 k-points): 51 s on 4 vCPUs (AMD EPYC)."]}}